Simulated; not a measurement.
{"series": "Capture at the levels of Ta_i in monoclinic HfO₂", "what_changes": "the charge", "about": "These values are gathered from the members' own records, and the series may have further members that aren't given here. A pair of members is compared in the methods that have both. The methods disagree on it if two put it in opposite orders, each by more than any stated margin, and it's otherwise too close to tell if one is within that margin. Signs are counted likewise. A percentage is null where the mean size is within the margin. Agreement between methods doesn't show that they're right.", "quantities": [{"quantity": "the level above the valence band, in eV", "methods_and_checks": ["DFT, in supercells of 120 to 224 sites, with the screened hybrid HSE06, r²SCAN with 1/ε∞ of exact exchange (DD-r²SCAN), the middle-range hybrid HISS and plain r²SCAN. Each has its own band edges and its own curves, along the line between the two charges' minima. A small v is a vacancy. HSE06's levels passed their lab check, missing 55 measured ones, mostly in Si, Ge and GaN, by 0.13 eV on average (10% of the gap), while HISS's and r²SCAN's failed it. HSE06's differences within a host missed by 0.14 eV, nearly their own mean size, its only three in oxides were about 0.4 eV too shallow, and no gate oxide or silicon nitride was checked."], "members": [{"member": "(+5/+4)", "note": "Its own record has further notes.", "HSE06": 2.21, "DD-r²SCAN": 2.59, "HISS": 2.68, "r²SCAN": 1.5}, {"member": "(+4/+3)", "note": "Its own record has further notes.", "HSE06": 3.08, "DD-r²SCAN": 3.61, "HISS": 3.71}, {"member": "(+3/+2)", "note": "Its own record has further notes.", "HSE06": 3.38, "DD-r²SCAN": 3.8, "HISS": 4.01, "r²SCAN": 2.58}, {"member": "(+2/+1)", "HSE06": 4.13, "DD-r²SCAN": 4.69, "HISS": 4.89, "r²SCAN": 3.32}, {"member": "(+1/0)", "note": "Its own record has further notes.", "HSE06": 4.63, "DD-r²SCAN": 5.1, "HISS": 5.34, "r²SCAN": 3.79}, {"member": "(0/-1)", "HSE06": 5.03, "DD-r²SCAN": 5.6, "HISS": 5.81, "r²SCAN": 4.22}, {"member": "(-2/-3)", "note": "-2 is never the stable charge. Its own record has further notes. It's outside the gap in r²SCAN.", "HSE06": 5.52, "DD-r²SCAN": 6.08, "HISS": 6.3, "r²SCAN": 4.74}]}, {"quantity": "the mean of the two charges' relaxation energies, in eV", "methods_and_checks": ["DFT, in supercells of 120 to 224 sites, with the screened hybrid HSE06, r²SCAN with 1/ε∞ of exact exchange (DD-r²SCAN), the middle-range hybrid HISS and plain r²SCAN. Each has its own band edges and its own curves, along the line between the two charges' minima. A small v is a vacancy. These missed their lab check: 20 in HSE06, mostly in GaN, were too large by 0.17 eV on average (53% of their mean), as an offset and not a factor, though changes within a host were good to 28%."], "members": [{"member": "(+5/+4)", "note": "Its own record has further notes.", "HSE06": 0.94, "DD-r²SCAN": 0.98, "HISS": 1.01, "r²SCAN": 0.88}, {"member": "(+4/+3)", "note": "Its own record has further notes.", "DD-r²SCAN": 0.8, "r²SCAN": 0.74}, {"member": "(+3/+2)", "note": "Its own record has further notes.", "DD-r²SCAN": 0.99, "HISS": 1.01, "r²SCAN": 0.89}, {"member": "(+2/+1)", "HISS": 0.79, "r²SCAN": 0.72}, {"member": "(+1/0)", "note": "Its own record has further notes. r²SCAN's rests on an extended curve.", "DD-r²SCAN": 1.11, "HISS": 1.15, "r²SCAN": 0.97}, {"member": "(0/-1)", "HSE06": 0.62, "DD-r²SCAN": 0.63, "HISS": 0.65, "r²SCAN": 0.57}, {"member": "(-2/-3)", "note": "-2 is never the stable charge. Its own record has further notes. r²SCAN's rests on an extended curve.", "HSE06": 0.8, "HISS": 0.87, "r²SCAN": 0.77}]}, {"quantity": "the classical barrier to capturing an electron, in eV, where the level is in the gap and the curves give one under 2.5", "methods_and_checks": ["DFT, in supercells of 120 to 224 sites, with the screened hybrid HSE06, r²SCAN with 1/ε∞ of exact exchange (DD-r²SCAN), the middle-range hybrid HISS and plain r²SCAN. Each has its own band edges and its own curves, along the line between the two charges' minima. A small v is a vacancy. These missed their lab check: half of 16 in HSE06 were 0.12 to 2.3 eV where the measured activation energy is under 0.09, so a high one doesn't show that the real capture is slow."], "members": [{"member": "(+5/+4)", "note": "Its own record has further notes. HSE06's, DD-r²SCAN's and r²SCAN's rest on an extended curve."}, {"member": "(+4/+3)", "note": "Its own record has further notes."}, {"member": "(+3/+2)", "note": "Its own record has further notes. r²SCAN's rests on an extended curve."}, {"member": "(+2/+1)"}, {"member": "(+1/0)", "note": "Its own record has further notes. HSE06's, DD-r²SCAN's, HISS's and r²SCAN's rest on an extended curve.", "HSE06": 0.02, "DD-r²SCAN": 0.0, "HISS": 0.01, "r²SCAN": 0.05}, {"member": "(0/-1)", "HSE06": 0.0, "DD-r²SCAN": 0.05, "HISS": 0.01, "r²SCAN": 0.02}, {"member": "(-2/-3)", "note": "-2 is never the stable charge. Its own record has further notes.", "DD-r²SCAN": 0.08}]}, {"quantity": "the classical barrier to capturing a hole, in eV, where the level is in the gap and the curves give one under 2.5", "methods_and_checks": ["DFT, in supercells of 120 to 224 sites, with the screened hybrid HSE06, r²SCAN with 1/ε∞ of exact exchange (DD-r²SCAN), the middle-range hybrid HISS and plain r²SCAN. Each has its own band edges and its own curves, along the line between the two charges' minima. A small v is a vacancy. These missed their lab check: half of 16 in HSE06 were 0.12 to 2.3 eV where the measured activation energy is under 0.09, so a high one doesn't show that the real capture is slow."], "members": [{"member": "(+5/+4)", "note": "Its own record has further notes."}, {"member": "(+4/+3)", "note": "Its own record has further notes."}, {"member": "(+3/+2)", "note": "Its own record has further notes."}, {"member": "(+2/+1)", "note": "HSE06's is over 2.5. r²SCAN's rests on an extended curve."}, {"member": "(+1/0)", "note": "Its own record has further notes. HSE06's is over 2.5."}, {"member": "(0/-1)", "note": "HSE06's is over 2.5."}, {"member": "(-2/-3)", "note": "-2 is never the stable charge. Its own record has further notes. HSE06's is over 2.5."}]}]}